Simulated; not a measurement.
{"formula": "Y2AlF9", "space_group": "P-3m1", "property": "second-order optical susceptibility", "method": {"name": "the symmetry of the structure as r²SCAN relaxed it, within 0.03 Å", "program": "dft", "known_error": "It is exact for that structure, but the relaxation can lose a weak distortion, and can't find one that the starting structure's symmetry forbids."}, "notes": ["The remaining notes are on the crystal's structure and ground state.", "The gap of a halide in r²SCAN is typically 25 to 35% too narrow, by our tests."], "values": {"powder_d_pm_per_V": 0.0, "largest_d_with_pump_and_harmonic_polarised_alike_pm_per_V": 0.0}, "structure": {"cell": {"a": 5.77, "c": 7.152}, "sites": [["Y", "2d", "1/3", "2/3", 0.309], ["Al", "1a", 0, 0, 0], ["F", "3f", 0.5, 0, 0.5], ["F", "6i", 0.1487, 0.8513, 0.1445]], "relaxed_in": "r²SCAN", "starting_structure": "a calculated one, made by putting other elements into a structure from the Materials Project or the Crystallography Open Database and relaxing it with the learned potential PET-OMat"}, "ground_state": {"method": "r²SCAN", "program": "dft", "energy_above_hull_meV_per_atom": 73, "magnetic_order": "none"}, "notes_on_the_results": {"notes": ["It is zero, since the crystal has an inversion centre.", "The remaining notes are on the crystal's structure and ground state.", "The crystal's relaxation began in space group P321 with 12 atoms in the primitive cell, and ended within 0.03 Å of the higher symmetry of space group P-3m1."]}}